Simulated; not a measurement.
{"formula": "Sr3YIn4", "space_group": "P4/mmm", "property": "optical response and colour of a metal", "method": {"name": "r²SCAN", "program": "dft", "known_error": "In our tests on 21 metals, its reflectance near 633 nm missed the measured one by 4 percentage points in the median, but by 19 to 28 in copper, TiN and AuAl₂, and in an earlier test by 38 in VN."}, "notes": ["The spectrum is that of independent particles, without local fields or spin–orbit coupling. The free electrons' damping isn't calculated, but taken as 0.1 eV. The transitions between bands are smeared by 0.1 eV, and their lifetimes, which would smooth peaks and dips, are left out.", "A reflectance is a flat surface's at normal incidence, and the colour is that of its mirror reflection in daylight. They and ε are means over polarisations. The film is free-standing and has that mean ε, and the sunlight is AM1.5G. The sphere is far smaller than the wavelength, and a value for a range is a mean over photon energy.", "The lowest plasmon is taken as the first energy at which ε₁ rises through zero with an ε₂ under 2, or under 5 if that zero is sharp. The strongest peak of energy loss can lie far higher. Over 8 eV ε₁ often grazes zero, so the plasmon can be many eV wide, and another zero could have counted. Its energy hasn't been tested against measurement."], "structure": {"cell": {"a": 3.959, "c": 16.062}, "sites": [["Sr", "1a", 0, 0, 0], ["Sr", "2g", 0, 0, 0.2601], ["Y", "1b", 0, 0, 0.5], ["In", "2h", 0.5, 0.5, 0.1293], ["In", "2h", 0.5, 0.5, 0.3949]], "relaxed_in": "r²SCAN", "starting_structure": "a calculated one from the Alexandria database"}, "values": {"unscreened_plasma_energy_of_free_electrons_eV": 4.43, "least_unscreened_plasma_energy_over_polarisations_eV": 3.67, "polarisation_of_plasmon_and_onset": "across c", "lowest_plasmon_eV": 10.74, "interband_onset_eV": null, "reflectance_percent": {"450 nm": 62, "550 nm": 58, "633 nm": 60, "650 nm": 60}, "permittivity_at_633_nm": {"ε1": -6.5, "ε2": 17}, "interband_ε2": {"0.5 eV": 60, "0.75 eV": 27, "1 eV": 21, "1.25 eV": 17, "1.5 eV": 18, "2 eV": 16, "3 eV": 6.4, "5 eV": 4.9}, "plasmonic_quality_−ε1/ε2_at_633_nm": 0.38, "colour_CIELAB": {"L*": 81, "a*": 3, "b*": -2, "C*": 3}, "sunlight_absorbed_by_an_opaque_piece_percent": 37, "daylight_through_a_10_nm_film_percent": 29, "width_of_hyperbolic_range_eV": 0.0, "absorption_of_a_small_sphere_in_water_um2_per_um3": {"400 to 700 nm": 23, "700 to 1350 nm": 7.0}, "mean_interband_ε2_from_800_to_2500_nm": 24}, "ground_state": {"method": "r²SCAN", "program": "dft", "energy_above_hull_meV_per_atom": 22, "magnetic_order": "none"}, "notes_on_the_results": {"notes": ["The free electrons' plasma energy is 4.43 eV (4.8 across c and 3.7 along c). The plasmon is given for light polarised across c, where the crystal conducts best. With the transitions between bands, the lowest plasmon lies at 10.74 eV, where that polarisation's ε₁ rises through zero and ε₂, with the free electrons' part, is 0.35.", "For light polarised across c, the ε₂ of the transitions between bands is already over 1 at 0.3 eV, the lowest energy that is looked at, so no onset is given. A clear window, in which it stays under 1 just above the plasmon, is looked for only where the plasmon lies under 5 eV.", "At 633 nm, depending on the polarisation, it reflects 59% across c and 62% along c, a contrast of 3 points.", "The absorption of a small sphere of it in water has no strong, clear peak between 0.5 and 5 eV, but rises to 86 μm² per μm³ by 5 eV. The sphere's plasmon needs ε₁ near −3.5 and a small ε₂."]}, "run_times": {"this_property": ["r²SCAN single point with independent-particle optics (8 atoms, 256 k-points, 128-point k-mesh for the optics, 138 bands, k·p interpolation between the k-points): 86 s on 4 vCPUs (AMD EPYC)."]}}